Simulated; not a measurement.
{"series": "Loss of OEt from Ti(OEt)Z3 as a radical, in the gas", "what_changes": "the ligand Z, which stays", "about": "These values are gathered from the members' own records, and the series may have further members that aren't given here. A pair of members is compared in the methods that have both. The methods disagree on it if two put it in opposite orders, each by more than any stated margin, and it's otherwise too close to tell if one is within that margin. Signs are counted likewise. A percentage is null where the mean size is within the margin. Agreement between methods doesn't show that they're right.", "quantities": [{"quantity": "the reaction's enthalpy at 298 K, in kJ/mol", "methods_and_checks": ["Single points, in Gaussian bases, on PBE0-D3(BJ) structures, with shared vibrational and spin–orbit terms. CCSD(T) is in a triple-zeta basis, with MP2's correction to quadruple zeta. A member may never have been made. The check that follows covers only the members that are marked as within it. On 30 measured transition metals' bond enthalpies (nearly all to F, Cl or methyl, and none of them to Zr or Hf), ωB97M-V is off by a mean of 18 kJ/mol (4.8%), and passes the marks that were set beforehand."], "members": [{"member": "TiCl3(OEt) (Z = Cl)", "note": "ωB97M-V's reaction energy is 42 kJ/mol below CCSD(T)'s 428 (both electronic), so the main value is unsure.", "ωB97M-V": 370.4, "PBE0-D3(BJ)": 376.4, "r²SCAN-D4": 403.5, "ωB97M(2)": 406.1, "CCSD(T)": 412.4}, {"member": "Ti(NMe2)3(OEt) (Z = NMe2, dimethylamido)", "note": "ωB97M-V's reaction energy is 38 kJ/mol below CCSD(T)'s 474 (both electronic), so the main value is unsure.", "ωB97M-V": 421.6, "PBE0-D3(BJ)": 417.3, "r²SCAN-D4": 433.4, "ωB97M(2)": 448.8, "CCSD(T)": 459.7}, {"member": "Ti(OMe)3(OEt) (Z = OMe, methoxo)", "note": "ωB97M-V's reaction energy is 29 kJ/mol below CCSD(T)'s 416 (both electronic), so the main value is unsure.", "ωB97M-V": 372.3, "PBE0-D3(BJ)": 372.1, "r²SCAN-D4": 393.8, "ωB97M(2)": 393.3, "CCSD(T)": 401.7}, {"member": "Ti(OEt)4 (Z = OEt, ethoxo)", "note": "ωB97M-V's reaction energy is 30 kJ/mol below CCSD(T)'s 420 (both electronic), so the main value is unsure.", "ωB97M-V": 375.5, "PBE0-D3(BJ)": 374.8, "r²SCAN-D4": 395.2, "ωB97M(2)": 396.0, "CCSD(T)": 405.7}], "agreement": {"margin": 4.0, "all methods": {"on_each_member's_sign": {"agree": 4, "disagree": 0}, "on_each_pair's_order": {"agree": 3, "disagree": 1, "too_close_to_tell": 2}}, "PBE0-D3(BJ) against ωB97M-V": {"on_each_member's_sign": {"agree": 4, "disagree": 0}, "on_each_pair's_order": {"agree": 3, "disagree": 0, "too_close_to_tell": 3}, "mean_difference": 0.2, "mean_absolute_difference_as_percent_of_the_mean_size": 0.7, "mean_absolute_difference_in_changes_between_members_as_percent_of_their_mean_size": 20.0}, "r²SCAN-D4 against ωB97M-V": {"on_each_member's_sign": {"agree": 4, "disagree": 0}, "on_each_pair's_order": {"agree": 3, "disagree": 1, "too_close_to_tell": 2}, "mean_difference": 21.5, "mean_absolute_difference_as_percent_of_the_mean_size": 5.6, "mean_absolute_difference_in_changes_between_members_as_percent_of_their_mean_size": 41.9}, "ωB97M(2) against ωB97M-V": {"on_each_member's_sign": {"agree": 4, "disagree": 0}, "on_each_pair's_order": {"agree": 3, "disagree": 1, "too_close_to_tell": 2}, "mean_difference": 26.1, "mean_absolute_difference_as_percent_of_the_mean_size": 6.8, "mean_absolute_difference_in_changes_between_members_as_percent_of_their_mean_size": 33.0}, "CCSD(T) against ωB97M-V": {"on_each_member's_sign": {"agree": 4, "disagree": 0}, "on_each_pair's_order": {"agree": 3, "disagree": 1, "too_close_to_tell": 2}, "mean_difference": 34.9, "mean_absolute_difference_as_percent_of_the_mean_size": 9.1, "mean_absolute_difference_in_changes_between_members_as_percent_of_their_mean_size": 29.1}}}, {"quantity": "the length of the bond that breaks, in Å", "methods_and_checks": ["Relaxed in PBE0-D3(BJ), in the DFT code. On 33 measured gas-phase bond lengths, PBE0-D3(BJ) is off by a mean of 0.009 Å (0.5%), and passes the marks that were set beforehand."], "members": [{"member": "TiCl3(OEt) (Z = Cl)", "PBE0-D3(BJ)": 1.716}, {"member": "Ti(NMe2)3(OEt) (Z = NMe2, dimethylamido)", "PBE0-D3(BJ)": 1.81}, {"member": "Ti(OMe)3(OEt) (Z = OMe, methoxo)", "PBE0-D3(BJ)": 1.785}, {"member": "Ti(OEt)4 (Z = OEt, ethoxo)", "PBE0-D3(BJ)": 1.797}]}]}